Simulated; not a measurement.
{"formula": "ZnTe", "space_group": "F-43m", "property": "the elastic constants, and the bulk, shear and Young's moduli", "method": {"name": "small strains, starting from the crystal as relaxed in RPBE", "program": "our DFT code", "run_in": "RPBE", "as_run": ["Our DFT code strained the relaxed crystal, in RPBE."], "in_general": "The cell is strained slightly along each independent direction, its atoms are relaxed, and the elastic constants are read from the stresses, in the ground state's own method and magnetic order. The moduli are Hill's means for a dense polycrystal at 0 K. They say how a perfect crystal gives at first, and nothing of when it yields or breaks. Our DFT code, VASP or ABINIT gives the forces and stresses, and our own scripts fit the constants to them. Outside our DFT code they also relax the atoms, and they correct VASP's stress for its cutoff."}, "notes": ["Our DFT code strained the relaxed crystal, in RPBE."], "values": {"bulk_modulus_in_GPa": 38, "shear_modulus_in_GPa": 21, "Young's_modulus_in_GPa": 54}, "structure": {"cell": {"a": 6.266}, "sites": [["Zn", "4a", 0, 0, 0], ["Te", "4c", 0.25, 0.25, 0.25]], "relaxed_in": "RPBE", "starting_structure": "a measured one from the Crystallography Open Database"}, "notes_on_the_results": {"notes": ["Elastic constants in GPa (atoms relaxed under strains of about 1%): C₁₁ = 57.0, C₁₂ = 28.3, C₄₄ = 27.7.", "A polycrystal, by Hill's mean: bulk modulus 37.9 GPa, shear modulus 21.3 GPa, Young's modulus 53.7 GPa, Poisson's ratio 0.26."]}, "run_times": {"this_calculation": ["Our DFT code, RPBE relaxation in a fixed cell for the elastic constants, 2 runs (2 atoms, 7×7×7 k-mesh, 3 steps): 7 s each on 4 vCPUs (Intel Xeon)."]}}